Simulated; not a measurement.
{"formula": "TlSbP2Se6", "space_group": "P2_1", "property": "point defect", "of": {"defect": "S on Se's site", "site": ["Se", "2a", 0.3394, 0.4115, 0.9924]}, "method": {"name": "HSE06 supercell at one k-point, with the atoms held where r²SCAN+rVV10 left them after a search in PBEsol, and corrected for its size", "program": "VASP 6.6.1, with our DFT code for the band gap and the permittivities, and pydefect 0.10.1 for the correction"}, "notes": ["An electron that might trap itself beside it wasn't sought. Only the nearest neighbours are listed, so longer bonds may be left out.", "The remaining notes are on the crystal's structure and ground state.", "The gap in r²SCAN+rVV10 is typically 20 to 30% too narrow, by our tests."], "caution": "Some of these results are doubtful; see the notes after them.", "structure": {"cell": {"a": 6.867, "b": 7.917, "c": 9.946, "beta": 90.57}, "sites": [["Tl", "2a", 0.1873, 0, 0.0028], ["Sb", "2a", 0.3176, 0.7172, 0.4847], ["P", "2a", 0.1943, 0.2945, 0.3213], ["P", "2a", 0.3017, 0.5068, 0.1902], ["Se", "2a", 0.0768, 0.7011, 0.7634], ["Se", "2a", 0.086, 0.7041, 0.2254], ["Se", "2a", 0.1533, 0.4147, 0.5238], ["Se", "2a", 0.3394, 0.4115, 0.9924], ["Se", "2a", 0.4214, 0.0967, 0.3208], ["Se", "2a", 0.4315, 0.0873, 0.6967]], "relaxed_in": "r²SCAN+rVV10", "starting_structure": "a calculated one from the Materials Project"}, "values": {"host_band_gap_eV": 2.07, "stable_charges": null, "transition_levels": [{"charges": "0/-2", "above_valence_band_eV": null, "below_conduction_band_eV": null}]}, "ground_state": {"method": "r²SCAN+rVV10", "program": "our DFT code", "energy_above_hull_meV_per_atom": 0, "magnetic_order": "none"}, "notes_on_the_results": {"notes": ["Charges from +2 to −2 were calculated, in a supercell of 60 atoms whose images lie 10.5 Å apart. There, at one mean-value k-point, away from Γ, VASP relaxed 19 defect structures with PBEsol, and then, with r²SCAN+rVV10, the best at each charge that the defect held. A relaxation stops, often at its first step in the second functional, once it is predicted to gain under 4 meV more in the first or 8 meV in the second, and that gain is counted. One that runs out of steps may have up to 50 meV left. The size correction (after Kumagai and Oba) uses a static permittivity of 14 to 27 by axis. Of three sites it is on the one that is lowest at a charge of 0, by 0.03 and 0.09 eV in PBEsol. Its other charges were started only there, and on another site its levels may differ. Of the six sites that Se has, only three were calculated.", "VASP then ran HSE06 on three of the defect's structures and on the perfect cell, with the atoms held. Those are the states that were stable in r²SCAN or might become so, and the hybrid hasn't tested any other charge. The valence-band top is the perfect cell's highest level, moved by r²SCAN's step from its k-point to the true top, and the gap of 2.1 eV is HSE06's by our DFT code. These values leave out spin–orbit coupling, which narrows the ground state's gap by 0.08 eV.", "The study in r²SCAN has these doubts. At a charge of −2, but for the move of the conduction-band bottom to HSE06's, electrons are bound hardly more deeply than in the perfect crystal, if at all, and may lie on the host. So that charge isn't counted. Whether a charge more negative than 0 is stable isn't known, since that turns on an energy that this method can't give. The hybrid ran only on its structures, so a level beside a charge of −2 isn't settled here either.", "As the Fermi level rises through the gap, the defect's charge seems to go from 0 to −2. (0/−2) isn't settled, and came out 1.68 eV above the valence-band top and 0.39 eV below the conduction-band bottom. It takes more than one electron at once (negative U), and there the charge −1 lies 0.48 eV higher. No positive state was found to be stable in the gap.", "Counting from the valence-band top, the study from r²SCAN+rVV10's energies, in the same gap, has (0/−2) at 1.61 eV. Not all of that study's levels are settled.", "At a charge of 0, it has 1 P at 1.96 Å, where Se had 1 P at 2.13 Å. At a charge of −2, it has 1 P at 1.98 Å, where Se had 1 P at 2.13 Å, and lies 0.5 Å off the site, and one Se atom has moved 0.9 Å away from the defect's site."], "on_the_method": {"known_error": "This sort of defect wasn't checked systematically, but donors' levels deeper than 0.1 eV were 0.3 eV from measured ones on average, and anion vacancies' 0.5 eV."}}, "run_times": {"this_property": ["Our DFT code, r²SCAN single point (20 atoms, 24 k-points): 30 s on 4 vCPUs (AMD EPYC).", "Our DFT code, r²SCAN single point (20 atoms, 72 k-points): 20 s on 16 vCPUs (AMD EPYC).", "Our DFT code, r²SCAN single point with band energies, 3 runs (20 atoms, 24 k-points): from 17 s (bands at 20 k-points) to 26 s (bands at 54 k-points) on 16 vCPUs (AMD EPYC), summing to 62 s.", "Our DFT code, r²SCAN single point with band energies (20 atoms, 36 k-points, bands at 4 k-points): 58 s on 4 vCPUs (Intel Xeon).", "Our DFT code, HSE06 single point with band energies (20 atoms, 24 k-points, bands at 4 k-points): 6.2 min on 32 vCPUs (Intel Xeon).", "Our DFT code, r²SCAN DFPT Γ-point phonons, permittivity and Born charges with their ground state (20 atoms, 36 k-points, further k-points of its own for the field's response): 3.2 min on 16 vCPUs (Intel Xeon).", "pydefect, finite-size charge corrections, 19 runs: 1 to 3 s each on 4 vCPUs, summing to 38 s.", "Its runs, timed or not, include those on the perfect crystal, and the semilocal search for the defect's structures."]}}